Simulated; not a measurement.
{"formula": "K6U5V2O23", "space_group": "P2_1/c", "property": "electric field gradients and quadrupole couplings", "method": {"name": "r²SCAN", "program": "dft", "known_error": "In our tests on 74 crystals, 83 quadrupole couplings of various elements lay typically 10% from the measured ones, and within 25% four times in five, though small ones can be far off."}, "notes": ["The gradients are for atoms at rest. Vzz is the tensor's principal value of largest size. A coupling is the size of eQVzz/h, for the isotope's tabulated quadrupole moment Q (Stone, IAEA, INDC(NDS)-0833, 2021). A site's number counts its element's sites in the structure's order. The gradients are calculated with harder PAW data than usual, which can change the gradients at elements other than U by about a tenth.", "Spin–orbit coupling is left out, which can move the gradients at and beside U. In our tests it moved some heavy elements' by next to nothing, and Bi's in Bi₂Se₃ by over half.", "The remaining notes are on the crystal's structure and ground state.", "Where empty 5f levels set the gap, that in r²SCAN can be far narrower than a hybrid functional's, and we haven't tested it against measurement.", "With spin–orbit coupling a gap in r²SCAN is usually too narrow, so it needn't be nearer the real one than the gap without."], "caution": "Some of these results are doubtful; see the notes after them.", "structure": {"cell": {"a": 6.925, "b": 24.892, "c": 7.17, "beta": 99.08}, "sites": [["K", "4e", 0.2844, 0.2035, 0.7264], ["K", "4e", 0.3678, 0.1134, 0.2304], ["K", "4e", 0.454, 0.0386, 0.7342], ["U", "2a", 0, 0, 0], ["U", "4e", 0.0923, 0.5816, 0.0147], ["U", "4e", 0.1555, 0.6425, 0.5293], ["V", "4e", 0.2865, 0.7032, 0.0468], ["O", "2c", 0, 0, 0.5], ["O", "4e", 0.0618, 0.5712, 0.3266], ["O", "4e", 0.0978, 0.5679, 0.7], ["O", "4e", 0.103, 0.1608, 0.9982], ["O", "4e", 0.1617, 0.1071, 0.5348], ["O", "4e", 0.191, 0.7342, 0.5386], ["O", "4e", 0.1898, 0.664, 0.8522], ["O", "4e", 0.21, 0.6623, 0.218], ["O", "4e", 0.2595, 0.0215, 0.0258], ["O", "4e", 0.351, 0.5592, 0.0611], ["O", "4e", 0.4196, 0.6285, 0.5698], ["O", "4e", 0.4712, 0.2069, 0.4245]], "relaxed_in": "r²SCAN", "starting_structure": "a measured one from the Crystallography Open Database"}, "values": {"sites": {"K1": {"Vzz_1e21_V_per_m2": 2.45, "asymmetry": 0.5, "isotope": "39K", "quadrupole_coupling_size_MHz": 3.57, "highest_NQR_line_MHz": 1.86}, "K2": {"Vzz_1e21_V_per_m2": -1.61, "asymmetry": 0.87, "isotope": "39K", "quadrupole_coupling_size_MHz": 2.35, "highest_NQR_line_MHz": 1.32}, "K3": {"Vzz_1e21_V_per_m2": 0.9, "asymmetry": 0.7, "isotope": "39K", "quadrupole_coupling_size_MHz": 1.31, "highest_NQR_line_MHz": 0.708}, "U1": {"Vzz_1e21_V_per_m2": -85.0, "asymmetry": 0.34, "Vzz_axis": "at 89° to its shortest bond (to O)"}, "U2": {"Vzz_1e21_V_per_m2": 61.8, "asymmetry": 0.28, "Vzz_axis": "towards a neighbouring O"}, "U3": {"Vzz_1e21_V_per_m2": 81.4, "asymmetry": 0.2, "Vzz_axis": "towards a neighbouring O"}, "V": {"Vzz_1e21_V_per_m2": 5.44, "asymmetry": 0.07, "isotope": "51V", "quadrupole_coupling_size_MHz": 6.84, "highest_NQR_line_MHz": 1.47}, "O1": {"Vzz_1e21_V_per_m2": -2.5, "asymmetry": 0.55, "isotope": "17O", "quadrupole_coupling_size_MHz": 1.55, "highest_NQR_line_MHz": 0.441}, "O2": {"Vzz_1e21_V_per_m2": -3.53, "asymmetry": 0.27, "isotope": "17O", "quadrupole_coupling_size_MHz": 2.18, "highest_NQR_line_MHz": 0.646}, "O3": {"Vzz_1e21_V_per_m2": -3.78, "asymmetry": 0.29, "isotope": "17O", "quadrupole_coupling_size_MHz": 2.34, "highest_NQR_line_MHz": 0.69}, "O4": {"Vzz_1e21_V_per_m2": 1.76, "asymmetry": 0.54, "isotope": "17O", "quadrupole_coupling_size_MHz": 1.09, "highest_NQR_line_MHz": 0.311}, "O5": {"Vzz_1e21_V_per_m2": 1.56, "asymmetry": 0.15, "isotope": "17O", "quadrupole_coupling_size_MHz": 0.965, "highest_NQR_line_MHz": 0.288}, "O6": {"Vzz_1e21_V_per_m2": -2.76, "asymmetry": 0.59, "isotope": "17O", "quadrupole_coupling_size_MHz": 1.71, "highest_NQR_line_MHz": 0.484}, "O7": {"Vzz_1e21_V_per_m2": -3.67, "asymmetry": 0.39, "isotope": "17O", "quadrupole_coupling_size_MHz": 2.27, "highest_NQR_line_MHz": 0.663}, "O8": {"Vzz_1e21_V_per_m2": -3.6, "asymmetry": 0.38, "isotope": "17O", "quadrupole_coupling_size_MHz": 2.23, "highest_NQR_line_MHz": 0.65}, "O9": {"Vzz_1e21_V_per_m2": 1.55, "asymmetry": 0.96, "isotope": "17O", "quadrupole_coupling_size_MHz": 0.961, "highest_NQR_line_MHz": 0.256}, "O10": {"Vzz_1e21_V_per_m2": 1.63, "asymmetry": 0.22, "isotope": "17O", "quadrupole_coupling_size_MHz": 1.01, "highest_NQR_line_MHz": 0.3}, "O11": {"Vzz_1e21_V_per_m2": 1.6, "asymmetry": 0.21, "isotope": "17O", "quadrupole_coupling_size_MHz": 0.987, "highest_NQR_line_MHz": 0.294}, "O12": {"Vzz_1e21_V_per_m2": -1.5, "asymmetry": 0.31, "isotope": "17O", "quadrupole_coupling_size_MHz": 0.927, "highest_NQR_line_MHz": 0.273}}}, "ground_state": {"method": "r²SCAN", "program": "dft", "energy_above_hull_meV_per_atom": 0, "magnetic_order": "none"}, "notes_on_the_results": {"notes": ["Where the asymmetry is near 1, Vzz's sign and axis say little.", "The remaining notes are on the crystal's structure and ground state.", "The ground state's band edges weren't searched for again with spin–orbit coupling, so its gap with that may be too wide."]}, "run_times": {"this_property": ["r²SCAN single point with electric field gradients (72 atoms, 32 k-points, 800 eV cutoff): 5.4 min on 32 vCPUs (Intel Xeon)."]}}